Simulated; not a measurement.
{"formula": "AgTe2Cl", "space_group": "P2_1/c", "property": "relaxed structure and formation energy", "method": {"name": "r²SCAN+rVV10", "program": "dft", "known_error": "On layered crystals in our tests, it missed measured formation enthalpies by 0.08 eV per atom and volumes by 1.9% on average. Its competing phases and elements may have used any of our builds. Put on one zero, their energies agreed within 0.13 meV per atom in nine of ten, but about one magnetic run in fifty ended in another state."}, "notes": ["A learned potential took the relaxation's first steps, and DFT finished it. No distortion of lower symmetry was looked for, except any that an order of spins or orbitals brings, so the crystal may be unstable against one.", "The values with spin–orbit coupling rest on a further run, with no atom moved. All the others leave it out.", "The hull is built from a list of measured and predicted phases of these elements, in the same method. Most of those were relaxed by a learned potential and then loosely by DFT, which in a few left the potential's cell as it was.", "In our tests the cohesive energies of 22 transition metals missed by 0.4 eV per atom on average, and a compound carries its elements' errors in proportion.", "A label such as Te1 counts that element's sites, in the structure's order.", "The formation energy is relative to fcc Ag, trigonal Te and Cl₂ molecules.", "r²SCAN+rVV10 puts Cu's and Ag's filled d levels too high, so such a compound's gap is typically 0.6 to 1.1 eV too narrow, and can close."], "caution": "Some of these results are doubtful; see the notes after them.", "values": {"formation_energy_eV_per_atom": -0.343, "energy_above_hull_meV_per_atom": 0, "cohesive_energy_eV_per_atom": 2.71, "band_gap_eV": 1.2, "gap_is_direct": false, "least_direct_gap_eV": 1.23, "density_g_per_cm3": 5.66, "volume_Å3_per_atom": 29.22, "magnetic_order": "none", "formation_energy_with_spin_orbit_eV_per_atom": -0.34, "band_gap_with_spin_orbit_eV": 1.17, "least_direct_gap_with_spin_orbit_eV": 1.17, "dimensions_of_bonding": 2, "is_polar": false, "nearest_neighbours_Å": {"Ag–Cl": 2.58, "Te–Te": 2.76}, "neighbours": {"Ag": "2 Cl at 2.58 and 2.59 Å and 4 Te (2 at 2.77 to 2.79 and 2 at 3.50 to 3.52 Å) [2 more Te at 4.13 to 4.22 Å]", "Te1": "2 Te at 2.76 and 2.81 Å and 2 Ag at 2.77 and 3.50 Å", "Te2": "2 Te at 2.76 and 2.81 Å and 2 Ag at 2.79 and 3.52 Å", "Cl": "2 Ag at 2.58 and 2.59 Å (101° apart)"}, "shortest_distances_of_other_pairs_Å": {"Ag–Ag": 3.98}, "lowest_mixture_of_other_formulas": [{"formula": "AgCl", "space_group": "Fm-3m", "share_of_atoms": 0.5, "formation_energy_eV_per_atom": -0.673, "structure_is_from": "the Materials Project"}, {"formula": "Te", "share_of_atoms": 0.5}], "energy_above_that_mixture_meV_per_atom": -6}, "structure": {"cell": {"a": 8.649, "b": 4.799, "c": 12.859, "beta": 118.85}, "sites": [["Ag", "4e", 0.18, 0.1182, 0.2455], ["Te", "4e", 0.2736, -0.0189, 0.6309], ["Te", "4e", 0.442, 0.7186, 0.3604], ["Cl", "4e", 0.1047, 0.1484, 0.8963]], "relaxed_in": "r²SCAN+rVV10", "before_relaxation": {"source": "a calculated one from the Open Quantum Materials Database", "space_group": "P2_1/c", "cell": {"a": 8.711, "b": 5.142, "c": 12.99, "beta": 118.5}, "sites": [["Ag", "4e", 0.1827, 0.1064, 0.249], ["Te", "4e", 0.2763, 0.019, 0.6344], ["Te", "4e", 0.4359, 0.7185, 0.3557], ["Cl", "4e", 0.0936, 0.1741, 0.8931]]}}, "notes_on_the_results": {"notes": ["Through its 4 Te and 2 Cl, Ag shares edges with 2 Ag, and corners with 2 Ag (Ag–Cl–Ag 101°).", "The strongest bonds, judged by their lengths, form layers, and the shortest contact between those is Te–Cl at 3.18 Å.", "Learned potentials relaxed some other structures of this formula and put them higher, and DFT didn't calculate them, so one may still be lower.", "No moments survive from a start with parallel spins.", "The band gap is indirect, from the zone-boundary point k = (0.5, 0, 0) to a point near k = (0.5, 0.16, 0). At their nearest, the two edges' k-points lie 0.21 Å⁻¹ apart. The least direct gap lies at the zone-boundary point k = (0.5, 0, 0). Here k is in the reciprocal axes of the conventional cell."]}, "run_times": {"relaxation_and_ground_state": ["The learned potential PET-MAD, first guess at the structure, which DFT may not use (16 atoms): 15 s on 4 vCPUs (Intel Xeon).", "r²SCAN+rVV10 single point (16 atoms, 24 k-points, spin-polarised): 7 s on 16 vCPUs (AMD EPYC).", "r²SCAN+rVV10 single point (16 atoms, 18 k-points): 11 s on 4 vCPUs (Intel Xeon).", "r²SCAN+rVV10 relaxation, 2 runs (16 atoms): 10 s (80 k-points, 2 steps) and 22 s (24 k-points, 13 steps) on 16 vCPUs (Intel Xeon).", "r²SCAN+rVV10 single point with band energies, 4 runs (16 atoms, 24 k-points): from 9 s (bands at 15 k-points) to 22 s (bands at 74 k-points) on 16 vCPUs (Intel Xeon), summing to 56 s.", "r²SCAN+rVV10+SOC single point with band energies (16 atoms, 18 k-points, bands at 14 k-points): 31 s on 16 vCPUs (Intel Xeon).", "Together these used 35 vCPU-minutes."]}}